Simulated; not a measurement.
{"material": "amorphous Si₅₀H₂₇N₁₃B₁₀ at 1.971 g/cm³", "nominal_atomic_percent": {"B": 10.0, "H": 27.0, "N": 13.0, "Si": 50.0}, "how_its_cells_were_made": "Learned potentials (NEPs) cooled 6 melts of about 123 atoms (starting temperature 2700 to 3400 K) at 6.3 to 25 K/ps, at the stated density. Of several coolings of each, the amorphous one of lowest energy was annealed by the learned potential PET-MAD. The amorphous ones were 6 from NEP89. VASP, in r²SCAN+rVV10 without spin, then relaxed each glass's atoms at 0 K. Springs hindered gas molecules from forming while it was hot. The density is an input. So fast a quench leaves far more dangling bonds than a real film has, and the composition may really crystallise or unmix.", "cell": "Number 2 of 6. One cell's values scatter about the glass's.", "atoms_in_the_cell": {"B": 13, "H": 33, "N": 16, "Si": 62}, "structure": {"method": "A learned potential's quench, last relaxed in r²SCAN+rVV10 by our DFT code.", "cubic_cell_side_angstrom": 12.169, "positions_angstrom": {"B": [[6.57, 6.38, 6.66], [9.17, 2.66, 3.75], [11.4, 2.81, 2.56], [8.07, 4.5, 3.92], [8.96, 12.13, 6.48], [5.19, 7.88, 9.01], [10.16, 4.79, 12.14], [4.51, 2.47, 11.09], [10.92, 4.91, 5.53], [11.93, 9.33, 2.19], [8.51, 11.91, 10.02], [2.37, 5.74, 1.71], [2.75, 4.83, 7.44]], "H": [[8.12, 0.79, 6.23], [8.58, 10.99, 5.93], [1.47, 6.32, 2.24], [4.23, 3.05, 10.07], [11.27, 10.32, 2.41], [9.93, 4.41, 6.03], [7.78, 3.49, 1.23], [8.31, 11.66, 1.51], [9.51, 2.02, 0.58], [3.14, 6.58, 4.73], [7.44, 2.94, 7.37], [8.98, 11.08, 10.77], [8.3, 1.97, 3.32], [11.57, 1.68, 2.21], [7.48, 6.48, 1.95], [1.7, 5.01, 4.53], [2.63, 5.7, 6.61], [8.76, 5.46, 3.84], [3.0, 3.49, 11.91], [8.53, 3.56, 4.63], [8.23, 0.8, 10.54], [10.51, 12.04, 3.76], [9.03, 10.24, 3.61], [6.82, 0.65, 3.05], [6.3, 2.28, 4.89], [2.9, 6.21, 0.75], [1.07, 4.07, 11.78], [1.79, 4.08, 7.34], [11.25, 4.24, 12.05], [0.27, 0.07, 0.25], [9.78, 2.27, 4.7], [7.18, 5.55, 6.04], [11.93, 4.36, 5.93]], "N": [[4.74, 2.63, 2.77], [10.0, 3.43, 2.72], [5.41, 6.81, 3.52], [0.14, 3.8, 2.92], [4.7, 4.38, 5.09], [6.8, 4.41, 3.4], [9.64, 7.76, 6.54], [11.63, 7.06, 7.82], [5.42, 5.07, 1.1], [12.01, 7.73, 4.99], [11.02, 6.31, 2.65], [3.82, 2.98, 0.08], [7.75, 8.14, 4.45], [2.83, 4.49, 2.23], [5.38, 1.34, 10.95], [5.27, 6.81, 6.25]], "Si": [[3.36, 12.11, 1.03], [9.35, 5.05, 10.32], [11.1, 6.75, 6.15], [1.79, 11.59, 4.59], [1.74, 3.94, 3.52], [11.2, 7.89, 3.42], [11.24, 10.31, 8.46], [4.26, 3.78, 1.51], [1.51, 9.82, 3.07], [1.42, 1.63, 9.78], [11.13, 3.87, 9.26], [9.04, 8.35, 1.04], [2.01, 10.24, 10.65], [3.04, 10.58, 8.58], [3.81, 1.14, 3.04], [11.35, 8.61, 0.37], [1.56, 0.14, 11.66], [1.08, 8.9, 5.26], [6.89, 11.93, 1.86], [1.12, 3.96, 10.28], [5.63, 3.33, 4.09], [4.53, 6.09, 4.85], [8.79, 7.36, 9.78], [10.52, 6.47, 0.96], [0.89, 7.39, 8.77], [10.53, 12.11, 5.24], [6.22, 3.17, 8.2], [6.86, 6.87, 8.61], [5.3, 9.91, 5.6], [4.07, 6.92, 10.43], [4.36, 3.8, 6.77], [9.75, 12.13, 8.41], [5.81, 5.86, 11.67], [10.31, 8.18, 8.1], [11.01, 4.85, 3.55], [0.1, 10.89, 6.29], [6.12, 8.39, 3.87], [5.16, 9.79, 9.39], [3.21, 0.74, 8.46], [6.89, 11.34, 8.96], [7.03, 4.75, 9.81], [9.24, 3.42, 1.03], [4.1, 11.91, 5.01], [2.27, 8.68, 7.3], [1.98, 1.88, 4.69], [5.5, 0.06, 12.17], [3.53, 8.86, 11.77], [4.51, 8.14, 7.15], [11.56, 1.62, 8.42], [5.79, 9.85, 2.07], [5.81, 9.79, 11.8], [2.4, 5.63, 9.26], [9.04, 8.76, 3.39], [5.5, 1.09, 9.16], [8.07, 8.17, 6.17], [6.28, 5.78, 2.43], [3.45, 9.84, 1.77], [0.08, 1.23, 6.1], [7.26, 10.37, 6.83], [3.59, 1.61, 6.36], [7.37, 7.93, 11.67], [0.06, 9.07, 10.31]]}}, "density": {"method": "It's an input.", "g_per_cm3": 1.97}, "pressure": {"method": "The static pressure at that density, in r²SCAN+rVV10 by our DFT code.", "known_error": "It was within 1.5 GPa of VASP's in 19 films. It depends on the quench, and isn't a prediction of a deposited film's stress.", "gpa": -1.5}, "thermal_conductivity": {"method": "Calculated by the harmonic theory of Allen and Feldman, in r²SCAN+rVV10 without spin, by our plane-wave PAW DFT code. That relaxed the cell's atoms again at its volume, to 0.003 eV/Å, and found its force constants by perturbation theory, at 500 eV and the k-point (¼, ¼, ¼). They were interpolated to 4×4×4 wavevectors. The long-ranged forces of the Born charges are left out in this cell, where the filled and empty levels at that k-point, which may be a defect's, lie within 0.5 eV, and the levels there are smeared by 0.05 eV. A mode's diffusivity sums its couplings to the others by the heat flux, and we gave that sum's delta function a Gaussian's standard deviation of 1.2 meV, which is four spacings of the lower half of the modes. The modes have Bose–Einstein statistics, and the structure is frozen at every temperature. Anharmonicity, the long free paths of sound waves, any electrons' heat and a film's interfaces are left out.", "known_error": "It failed its check, and can read far too low. For 17 films of silicon nitride, silicon and carbon at room temperature, it gave a median 0.7 of the measured value, and 0.4 to 1.0 for eight in ten. It told them apart no better than one constant does. Hydrogenated silicon came out at a third of the measured value, and a bulk diamond-like carbon at under a tenth. Three carbon films read 0.8 to 1.5 at room temperature, and 0.4 to 0.9 at 100 K.", "at_300_k_w_per_m_k": 0.564, "along_x_y_and_z_at_300_k_w_per_m_k": [0.575, 0.517, 0.599], "by_temperature_w_per_m_k": {"100 K": 0.33, "150 K": 0.437, "200 K": 0.5, "250 K": 0.539, "300 K": 0.564, "400 K": 0.593, "500 K": 0.608, "600 K": 0.617}}, "run_times": ["r²SCAN+rVV10 relaxation, perturbation theory and Allen–Feldman sums in our DFT code (124 atoms): 1,582 s on 16 vCPUs (AMD EPYC)."]}